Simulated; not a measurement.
{"formula": "Na2AgSnCl6", "space_group": "R3", "property": "relaxed structure and formation energy", "method": {"name": "r²SCAN+rVV10", "program": "dft"}, "notes": ["A learned potential took the relaxation's first steps, and DFT finished it. No distortion of lower symmetry was looked for, except any that an order of spins or orbitals brings, so the crystal may be unstable against one.", "The values with spin–orbit coupling rest on a further run, with no atom moved. All the others leave it out.", "The hull is built from a list of measured and predicted phases of these elements, in the same method. Most of those were relaxed by a learned potential and then loosely by DFT, which in a few left the potential's cell as it was.", "In our tests the cohesive energies of 22 transition metals missed by 0.4 eV per atom on average, and a compound carries its elements' errors in proportion.", "The states at the Fermi level are averaged over about 0.1 eV.", "A label such as Na1 counts that element's sites, in the structure's order.", "The formation energy is relative to bcc Na, fcc Ag, grey Sn and Cl₂ molecules.", "Our list of phases has no other structure of this formula, so none was compared."], "caution": "Some of these results are doubtful; see the notes after them.", "values": {"formation_energy_eV_per_atom": -1.429, "energy_above_hull_meV_per_atom": 67, "cohesive_energy_eV_per_atom": 3.11, "band_gap_eV": 0.0, "states_at_fermi_level_per_eV_per_atom": 0.29, "unenhanced_sommerfeld_coefficient_mJ_per_K2_per_mol_of_atoms": 0.68, "density_g_per_cm3": 3.24, "volume_Å3_per_atom": 24.84, "magnetic_order": "none", "formation_energy_with_spin_orbit_eV_per_atom": -1.426, "band_gap_with_spin_orbit_eV": 0.0, "states_at_fermi_level_with_spin_orbit_per_eV_per_atom": 0.29, "dimensions_of_bonding": 3, "is_polar": true, "nearest_neighbours_Å": {"Sn–Cl": 2.62, "Ag–Cl": 2.66, "Na–Cl": 2.75}, "neighbours": {"Na1": "6 Cl (3 at 2.75 and 3 at 2.85 Å) [NaCl₆ octahedron, angles 80 to 103°]", "Na2": "6 Cl (3 at 2.76 and 3 at 2.88 Å) [NaCl₆ octahedron, angles 77 to 105°]", "Ag": "6 Cl (3 at 2.66 and 3 at 2.72 Å) [AgCl₆ octahedron, angles 85 to 96°]", "Sn": "6 Cl (3 at 2.62 and 3 at 2.65 Å) [SnCl₆ octahedron, angles 85 to 93°]", "Cl1": "1 Sn at 2.65 Å, 1 Ag at 2.66 Å and 2 Na at 2.75 and 2.88 Å", "Cl2": "1 Sn at 2.62 Å, 1 Ag at 2.72 Å and 2 Na at 2.76 and 2.85 Å"}, "shortest_distances_of_other_pairs_Å": {"Na–Ag": 3.62, "Na–Sn": 3.64}, "lowest_mixture_of_other_formulas": [{"formula": "Na2SnCl6", "space_group": "P2_1/c", "share_of_atoms": 0.9, "formation_energy_eV_per_atom": -1.663, "structure_is_by_analogy": true}, {"formula": "Ag", "share_of_atoms": 0.1}], "energy_above_that_mixture_meV_per_atom": 67}, "structure": {"cell": {"a": 6.821, "c": 18.495}, "sites": [["Na", "3a", 0, 0, 0], ["Na", "3a", 0, 0, 0.4951], ["Ag", "3a", 0, 0, 0.1956], ["Sn", "3a", 0, 0, 0.6919], ["Cl", "9b", 0.0403, 0.352, 0.2696], ["Cl", "9b", 0.0422, 0.702, 0.7695]], "relaxed_in": "r²SCAN+rVV10", "before_relaxation": {"source": "a calculated one from the Alexandria database", "space_group": "R3", "cell": {"a": 6.972, "c": 18.812}, "sites": [["Na", "3a", 0, 0, 0], ["Na", "3a", 0, 0, 0.4959], ["Ag", "3a", 0, 0, 0.1981], ["Sn", "3a", 0, 0, 0.6944], ["Cl", "9b", 0.0459, 0.3528, 0.2722], ["Cl", "9b", 0.0469, 0.7064, 0.7714]]}}, "notes_on_the_results": {"notes": ["Through its 6 Cl, Na1 shares a face with 1 Ag, edges with 3 Sn, and corners with 6 Na (Na–Cl–Na 124 to 128°) and 3 Ag. Through its 6 Cl, Na2 shares a face with 1 Sn, edges with 3 Ag, and corners with 6 Na (Na–Cl–Na 124 to 128°) and 3 Sn. Through its 6 Cl, Ag shares a face with 1 Na, edges with 3 Na, and corners with 3 Na and 6 Sn. Through its 6 Cl, Sn shares a face with 1 Na, edges with 3 Na, and corners with 3 Na and 6 Ag.", "No lower state came from starting with parallel or opposed spins. The first, coarse run had moments, which died in the relaxation.", "In our runs, under 1% of the halogen-rich crystals that began from a measured structure were metals without moments. So the real crystal may distort, split its valences or take moments, and have a gap, though HSE06 seldom opened one in such a metal's own structure."], "on_the_method": {"known_error": "On compounds with a large volume per atom in our tests, it missed measured formation enthalpies by 0.06 eV per atom and volumes by 1.7% on average. Its competing phases and elements may have used any of our builds. Put on one zero, their energies agreed within 0.13 meV per atom in nine of ten, but about one magnetic run in fifty ended in another state."}}, "run_times": {"relaxation_and_ground_state": ["The learned potential PET-MAD, first guess at the structure, which DFT may not use (10 atoms): 16 s on 4 vCPUs (AMD EPYC).", "r²SCAN+rVV10 single point, 7 runs (10 atoms): from 16 s (98 k-points, light settings) to 33 s (98 k-points, spin-polarised, light settings) on 4 vCPUs (Intel Xeon), summing to 2.8 min.", "r²SCAN+rVV10 single point, 4 runs: from 14 s (10 atoms, 432 k-points) to 67 s (20 atoms, 54 k-points, spin-polarised, light settings) on 16 vCPUs (Intel Xeon), summing to 2.4 min.", "r²SCAN+rVV10 relaxation, 2 runs (10 atoms, 196 k-points, spin-polarised, 5 steps): 30 to 38 s each on 16 vCPUs (Intel Xeon).", "r²SCAN+rVV10 single point with band energies (10 atoms, 6×6×6 k-mesh, bands at 172 k-points): 20 s on 16 vCPUs (Intel Xeon).", "r²SCAN+rVV10 single point with density of states (10 atoms, 98 k-points, 784-point k-mesh for the density of states): 8 s on 16 vCPUs (AMD EPYC).", "r²SCAN+rVV10+SOC single point with density of states (10 atoms, 98 k-points, 784-point k-mesh for the density of states): 23 s on 16 vCPUs (AMD EPYC).", "Together these used 82 vCPU-minutes."]}}